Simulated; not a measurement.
{"formula": "Nb14RhIr", "space_group": "Cmmm", "property": "optical response and colour of a metal", "method": {"name": "r²SCAN", "program": "dft", "known_error": "In our tests on 21 metals, its reflectance near 633 nm missed the measured one by 4 percentage points in the median, but by 19 to 28 in copper, TiN and AuAl₂, and in an earlier test by 38 in VN."}, "notes": ["The spectrum is that of independent particles, without local fields or spin–orbit coupling. The free electrons' damping isn't calculated, but taken as 0.1 eV. The transitions between bands are smeared by 0.1 eV, and their lifetimes, which would smooth peaks and dips, are left out.", "A reflectance is a flat surface's at normal incidence, and the colour is that of its mirror reflection in daylight. They and ε are means over polarisations. The film is free-standing and has that mean ε, and the sunlight is AM1.5G. The sphere is far smaller than the wavelength, and a value for a range is a mean over photon energy.", "The lowest plasmon is taken as the first energy at which ε₁ rises through zero with an ε₂ under 2, or under 5 if that zero is sharp. The strongest peak of energy loss can lie far higher. Over 8 eV ε₁ often grazes zero, so the plasmon can be many eV wide, and another zero could have counted. Its energy hasn't been tested against measurement."], "values": {"unscreened_plasma_energy_of_free_electrons_eV": 5.73, "least_unscreened_plasma_energy_over_polarisations_eV": 5.07, "polarisation_of_plasmon_and_onset": "along a", "lowest_plasmon_eV": 11.26, "interband_onset_eV": null, "reflectance_percent": {"450 nm": 57, "550 nm": 65, "633 nm": 68, "650 nm": 68}, "permittivity_at_633_nm": {"ε1": -12, "ε2": 28}, "interband_ε2": {"0.5 eV": 120, "0.75 eV": 75, "1 eV": 56, "1.25 eV": 45, "1.5 eV": 37, "2 eV": 27, "3 eV": 17, "5 eV": 17}, "plasmonic_quality_−ε1/ε2_at_633_nm": 0.44, "colour_CIELAB": {"L*": 84, "a*": 0, "b*": 6, "C*": 6}, "sunlight_absorbed_by_an_opaque_piece_percent": 30, "daylight_through_a_10_nm_film_percent": 17, "width_of_hyperbolic_range_eV": 0.0, "absorption_of_a_small_sphere_in_water_um2_per_um3": {"400 to 700 nm": 12, "700 to 1350 nm": 3.0}, "mean_interband_ε2_from_800_to_2500_nm": 62}, "structure": {"cell": {"a": 6.56, "b": 9.285, "c": 9.146}, "sites": [["Nb", "2a", 0, 0, 0], ["Nb", "2b", 0.5, 0, 0], ["Nb", "4e", 0.25, 0.25, 0], ["Nb", "4f", 0.25, 0.25, 0.5], ["Nb", "8n", 0, 0.2501, 0.2553], ["Nb", "8o", 0.2495, 0, 0.2577], ["Rh", "2c", 0.5, 0, 0.5], ["Ir", "2d", 0, 0, 0.5]], "relaxed_in": "r²SCAN", "starting_structure": "a calculated one from the Alexandria database"}, "ground_state": {"method": "r²SCAN", "program": "dft", "energy_above_hull_meV_per_atom": 28, "magnetic_order": "none"}, "notes_on_the_results": {"notes": ["The free electrons' plasma energy is 5.73 eV (6.5 along a, 5.5 along b and 5.1 along c). The plasmon is given for light polarised along a, where the crystal conducts best. With the transitions between bands, the lowest plasmon lies at 11.26 eV, where that polarisation's ε₁ rises through zero and ε₂, with the free electrons' part, is 1.4.", "Up to 8 eV, the mean ε₂ of the transitions between bands has a local peak of 20 at 4.6 eV. For light polarised along a, the ε₂ of the transitions between bands is already over 1 at 0.3 eV, the lowest energy that is looked at, so no onset is given. A clear window, in which it stays under 1 just above the plasmon, is looked for only where the plasmon lies under 5 eV.", "At 633 nm, depending on the polarisation, it reflects 70% along a, 64% along b and 68% along c, a contrast of 6 points.", "The absorption of a small sphere of it in water has no strong, clear peak between 0.5 and 5 eV, but rises to 29 μm² per μm³ by 5 eV. The sphere's plasmon needs ε₁ near −3.5 and a small ε₂.", "From 3.54 eV to 4.36 eV, ε₁ is negative for one polarisation and positive for another, and that is the widest of several such stretches. But to count as hyperbolic it has to be larger in size than ε₂ in both, and no such range is 0.05 eV wide. Within that stretch it comes nearest at 3.91 eV, where ε is −1.1 + 14i along a, 1.4 + 16i along b and −1.2 + 15i along c."]}, "run_times": {"this_property": ["r²SCAN single point with independent-particle optics (16 atoms, 240 k-points, 120-point k-mesh for the optics, 273 bands, k·p interpolation between the k-points): 76 s on 16 vCPUs (AMD EPYC)."]}}